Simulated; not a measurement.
{"formula": "BaPuN2", "space_group": "P6_3/mmc", "property": "electric field gradients and quadrupole couplings", "method": {"name": "r²SCAN", "program": "dft", "known_error": "In our tests on 74 crystals, none a known magnet or with a U, 83 quadrupole couplings lay typically 10% from the measured ones, but small ones can be far off, and in four salts with nearly degenerate d orbitals Fe's Mössbauer splittings were mostly 1.6 to 3 times too large."}, "notes": ["The gradients are for atoms at rest. Vzz is the tensor's principal value of largest size. A coupling is the size of eQVzz/h, for the isotope's tabulated quadrupole moment Q (Stone, IAEA, INDC(NDS)-0833, 2021).", "Spin–orbit coupling is left out, which can move the gradients at and beside Pu. In our tests it moved some heavy elements' by next to nothing, and Bi's in Bi₂Se₃ by over half.", "The gradients are those of the magnetic state, whose order, uneven filling of the orbitals or slight distortion can give a site a gradient or an asymmetry that the structure's symmetry forbids. Where it makes a site's atoms differ, the largest is given. An NQR line leaves out the hyperfine field of that order, which would split it.", "The remaining notes are on the crystal's structure and ground state.", "A partly filled 5f shell has several states in r²SCAN, and a calculation can end in one that is up to 0.1 eV per atom above the lowest, with another gap and another ranking of the magnetic orders. In our tests, r²SCAN's volumes for metals with moments on plutonium ran from 6% too small to 10% too large.", "The ground state's moments on plutonium are the spins alone, without the orbital moments that spin–orbit coupling brings. The real moments on plutonium, and their order, may be quite different, and in many such metals they vanish.", "DFT can miss strong correlation in the 5f bands of plutonium, so the real states at the Fermi level may be quite different.", "r²SCAN can give a metal moments that are too large, or that the real one lacks, and can choose the wrong order."], "caution": "Some of these results are doubtful; see the notes after them.", "values": {"sites": {"Ba": {"Vzz_1e21_V_per_m2": -28.6, "asymmetry": 0.0, "isotope": "137Ba", "quadrupole_coupling_size_MHz": 163, "highest_NQR_line_MHz": 81.7}, "Pu": {"Vzz_1e21_V_per_m2": null}, "N": {"Vzz_1e21_V_per_m2": 1.34, "asymmetry": 0.0, "Vzz_axis": "along c", "isotope": "14N", "quadrupole_coupling_size_MHz": 0.663, "highest_NQR_line_MHz": 0.497}}}, "structure": {"cell": {"a": 3.621, "c": 12.55}, "sites": [["Ba", "2c", "1/3", "2/3", 0.25], ["Pu", "2a", 0, 0, 0], ["N", "4f", "1/3", "2/3", 0.5932]], "relaxed_in": "r²SCAN", "starting_structure": "a calculated one, made by putting other elements into a structure from the Materials Project or the Crystallography Open Database and relaxing it with the learned potential PET-OMat"}, "ground_state": {"method": "r²SCAN", "program": "dft", "energy_above_hull_meV_per_atom": 0, "magnetic_order": "ferromagnetic"}, "notes_on_the_results": {"notes": ["In 10²¹ V/m², Vzz comes out as +48.0 (asymmetry 0.00) at Pu. That isn't given as a value, since the f shell may be partly filled, and this calculation can't be relied on for which of its orbitals are filled.", "By Löwdin's projections, N's p orbital along the axis of Vzz holds 1.30 electrons, and the two across it 1.35 each on average. These counts move charge from anions to cations, so they compare only between sites with like neighbours, and to about 0.03 electron. In our tests an imbalance of under 0.2 electron followed the gradient poorly.", "At Ba, a coarser mesh of k-points may change the gradient by up to a quarter, or by 0.04 × 10²¹ V/m² where it is small.", "The remaining notes are on the crystal's structure and ground state.", "The ground state's bands, in r²SCAN, touch or overlap only slightly, and that functional can close a real gap."]}, "run_times": {"this_property": ["r²SCAN single point with electric field gradients, 2 runs (8 atoms, spin-polarised): 51 s (1,500 k-points) and 95 s (3,703 k-points) on 16 vCPUs (Intel Xeon).", "r²SCAN single point (8 atoms, 784 k-points, spin-polarised): 1.7 min on 4 vCPUs (Intel Xeon).", "Together these used 46 vCPU-minutes."]}}